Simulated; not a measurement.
{"formula": "GeO2N", "space_group": "Pm", "property": "electric field gradients and quadrupole couplings", "method": {"name": "r²SCAN+rVV10", "program": "dft", "known_error": "In our tests on 74 crystals, 83 quadrupole couplings of various elements lay typically 10% from the measured ones, and within 25% four times in five, though small ones can be far off."}, "notes": ["The gradients are for atoms at rest. Vzz is the tensor's principal value of largest size. A coupling is the size of eQVzz/h, for the isotope's tabulated quadrupole moment Q (Stone, IAEA, INDC(NDS)-0833, 2021). A site's number counts its element's sites in the structure's order.", "The remaining notes are on the crystal's structure and ground state.", "The gap in r²SCAN+rVV10 is typically 20 to 30% too narrow, by our tests."], "structure": {"cell": {"a": 4.896, "b": 2.972, "c": 8.047, "beta": 104.69}, "sites": [["Ge", "1a", 0, 0, 0], ["Ge", "1a", 0.3954, 0, 0.748], ["O", "1a", 0.0652, 0, 0.7953], ["O", "1a", 0.6303, 0, 0.9533], ["O", "1b", 0.1224, 0.5, 0.1113], ["O", "1b", 0.4326, 0.5, 0.6385], ["N", "1a", 0.6485, 0, 0.3488], ["N", "1a", 0.8746, 0, 0.4114]], "relaxed_in": "r²SCAN+rVV10", "starting_structure": "a calculated one from the Alexandria database"}, "values": {"sites": {"Ge1": {"Vzz_1e21_V_per_m2": -4.41, "asymmetry": 0.51, "isotope": "73Ge", "quadrupole_coupling_size_MHz": 20.9, "highest_NQR_line_MHz": 3.41}, "Ge2": {"Vzz_1e21_V_per_m2": -4.36, "asymmetry": 0.52, "isotope": "73Ge", "quadrupole_coupling_size_MHz": 20.7, "highest_NQR_line_MHz": 3.37}, "O1": {"Vzz_1e21_V_per_m2": 11.8, "asymmetry": 0.67, "isotope": "17O", "quadrupole_coupling_size_MHz": 7.33, "highest_NQR_line_MHz": 2.05}, "O2": {"Vzz_1e21_V_per_m2": 11.7, "asymmetry": 0.7, "isotope": "17O", "quadrupole_coupling_size_MHz": 7.27, "highest_NQR_line_MHz": 2.02}, "O3": {"Vzz_1e21_V_per_m2": 12.4, "asymmetry": 0.76, "isotope": "17O", "quadrupole_coupling_size_MHz": 7.7, "highest_NQR_line_MHz": 2.12}, "O4": {"Vzz_1e21_V_per_m2": 12.5, "asymmetry": 0.79, "isotope": "17O", "quadrupole_coupling_size_MHz": 7.72, "highest_NQR_line_MHz": 2.11}, "N1": {"Vzz_1e21_V_per_m2": -11.7, "asymmetry": 0.03, "Vzz_axis": "towards a neighbouring N", "isotope": "14N", "quadrupole_coupling_size_MHz": 5.76, "highest_NQR_line_MHz": 4.36}, "N2": {"Vzz_1e21_V_per_m2": -11.2, "asymmetry": 0.03, "Vzz_axis": "towards a neighbouring N", "isotope": "14N", "quadrupole_coupling_size_MHz": 5.54, "highest_NQR_line_MHz": 4.2}}}, "ground_state": {"method": "r²SCAN+rVV10", "program": "dft", "energy_above_hull_meV_per_atom": 147, "magnetic_order": "none"}, "notes_on_the_results": {"notes": ["By Löwdin's projections, N1's p orbital along the axis of Vzz holds 1.35 electrons, and the two across it 0.98 each on average; N2's p orbital along the axis of Vzz holds 1.35 electrons, and the two across it 1.00 each on average. These counts move charge from anions to cations, so they compare only between sites with like neighbours, and to about 0.03 electron. In our tests such counts followed large changes of a gradient, but not always those of about 10%."]}, "run_times": {"this_property": ["r²SCAN+rVV10 single point with electric field gradients (8 atoms, 336 k-points): 24 s on 4 vCPUs (AMD EPYC).", "r²SCAN+rVV10 single point (8 atoms, 336 k-points): 27 s on 4 vCPUs (AMD EPYC).", "Together these used 3.4 vCPU-minutes."]}}